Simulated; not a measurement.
{"formula": "YPt7Sb2", "space_group": "I4/mmm", "property": "Mössbauer parameters", "of": {"nucleus": "121Sb"}, "method": {"name": "r²SCAN", "program": "dft", "known_error": "In our tests its isomer shifts missed 16 measured ones by 0.5 mm/s on average, and its quadrupole couplings missed 83 measured ones of various elements, three of them Sb's, by 10% in the median."}, "notes": ["The parameters are for atoms at rest. Velocities are for the γ ray of 37.13 keV. The coupling is eQVzz, for the ground level's tabulated quadrupole moment Q of −543 mb (Stone, IAEA, INDC(NDS)-0833, 2021).", "The isomer shift is against InSb, from the density at the nucleus by a straight line that is fitted to the measured shifts of 16 sites. In our tests that line put InSb itself at +0.47 mm/s, and not at zero. How well it ranks similar crystals hasn't been tested.", "Spin–orbit coupling is left out, which can move the gradients at and beside Pt and Sb. In our tests it moved some heavy elements' by next to nothing, and Bi's in Bi₂Se₃ by over half."], "caution": "Some of these results are doubtful; see the notes after them.", "values": {"sites": {"Sb": {"isomer_shift_mm_per_s": 2.37, "quadrupole_coupling_mm_per_s": 0.52, "Vzz_1e21_V_per_m2": -1.19, "asymmetry": 0, "Vzz_axis": "along c"}}}, "structure": {"cell": {"a": 4.031, "c": 22.779}, "sites": [["Y", "2a", 0, 0, 0], ["Pt", "2b", 0, 0, 0.5], ["Pt", "4d", 0, 0.5, 0.25], ["Pt", "8g", 0, 0.5, 0.0926], ["Sb", "4e", 0, 0, 0.33]], "relaxed_in": "r²SCAN", "starting_structure": "a calculated one from the Alexandria database"}, "ground_state": {"method": "r²SCAN", "program": "dft", "energy_above_hull_meV_per_atom": 12, "magnetic_order": "none"}, "notes_on_the_results": {"notes": ["At Sb, a coarser mesh of k-points changes the quadrupole coupling by 0.05 mm/s.", "By Löwdin's projections, Sb's valence shell holds 1.59 s and 3.30 p electrons, of which the p orbital along the axis of Vzz holds 1.11 electrons, and the two across it 1.09 each on average. These counts move charge from anions to cations, so they compare only between sites with like neighbours, and to about 0.03 electron. In our tests an imbalance of under 0.2 electron followed the gradient poorly. In a few test crystals an s electron was worth about −19 mm/s of shift, and a p electron +1."]}, "run_times": {"this_property": ["r²SCAN single point with electric field gradients (10 atoms, 2,304 k-points): 19 s on 16 vCPUs (AMD EPYC).", "r²SCAN single point with electric field gradients (10 atoms, 1,024 k-points): 34 s on 4 vCPUs (AMD EPYC).", "r²SCAN single point (10 atoms, 576 k-points): 37 s on 4 vCPUs (AMD EPYC).", "Together these used 9.8 vCPU-minutes."]}}